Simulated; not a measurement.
{"formula": "CeNi9Si4", "space_group": "I4/mcm", "property": "optical response and colour of a metal", "method": {"name": "r²SCAN", "program": "dft", "known_error": "In our tests on 21 metals, its reflectance near 633 nm missed the measured one by 4 percentage points in the median, but by 19 to 28 in copper, TiN and AuAl₂, and in an earlier test by 38 in VN."}, "notes": ["The spectrum is that of independent particles, without local fields or spin–orbit coupling. The free electrons' damping isn't calculated, but taken as 0.1 eV. The transitions between bands are smeared by 0.1 eV, and their lifetimes, which would smooth peaks and dips, are left out.", "A reflectance is a flat surface's at normal incidence, and the colour is that of its mirror reflection in daylight. They and ε are means over polarisations. The film is free-standing and has that mean ε, and the sunlight is AM1.5G. The sphere is far smaller than the wavelength, and a value for a range is a mean over photon energy.", "The lowest plasmon is taken as the first energy at which ε₁ rises through zero with an ε₂ under 2, or under 5 if that zero is sharp. The strongest peak of energy loss can lie far higher. Over 8 eV ε₁ often grazes zero, so the plasmon can be many eV wide, and another zero could have counted. Its energy hasn't been tested against measurement.", "The remaining notes are on the crystal's structure and ground state.", "r²SCAN leaves the 4f electron of trivalent Ce at the Fermi level, which can make an insulator a metal. A partly filled 4f shell has several states in r²SCAN, and a calculation can end in one that is up to 0.1 eV per atom above the lowest.", "r²SCAN can give a metal moments that are too large, or that the real one lacks, and can choose the wrong order."], "caution": "Some of these results are doubtful; see the notes after them.", "structure": {"cell": {"a": 7.768, "c": 11.304}, "sites": [["Ce", "4a", 0, 0, 0.25], ["Ni", "4d", 0, 0.5, 0], ["Ni", "16k", 0.0686, 0.2044, 0], ["Ni", "16l", 0.1304, 0.6304, 0.315], ["Si", "16l", 0.1709, 0.6709, 0.1169]], "relaxed_in": "r²SCAN", "starting_structure": "a measured one from the Crystallography Open Database"}, "values": {"unscreened_plasma_energy_of_free_electrons_eV": 2.35, "least_unscreened_plasma_energy_over_polarisations_eV": 1.98, "polarisation_of_plasmon_and_onset": "along c", "lowest_plasmon_eV": 17.57, "interband_onset_eV": null, "reflectance_percent": {"450 nm": 45, "550 nm": 52, "633 nm": 54, "650 nm": 54}, "permittivity_at_633_nm": {"ε1": -3.2, "ε2": 15}, "interband_ε2": {"0.5 eV": 121, "0.75 eV": 64, "1 eV": 37, "1.25 eV": 23, "1.5 eV": 18, "2 eV": 15, "3 eV": 11, "5 eV": 7.9}, "plasmonic_quality_−ε1/ε2_at_633_nm": 0.21, "colour_CIELAB": {"L*": 77, "a*": 0, "b*": 7, "C*": 7}, "sunlight_absorbed_by_an_opaque_piece_percent": 39, "daylight_through_a_10_nm_film_percent": 31, "width_of_hyperbolic_range_eV": 0.0, "absorption_of_a_small_sphere_in_water_um2_per_um3": {"400 to 700 nm": 20, "700 to 1350 nm": 6.1}, "mean_interband_ε2_from_800_to_2500_nm": 46}, "ground_state": {"method": "r²SCAN", "program": "dft", "energy_above_hull_meV_per_atom": 0, "magnetic_order": "antiferromagnetic", "kind_of_order_is_decided_in_this_method": false}, "notes_on_the_results": {"notes": ["The free electrons' plasma energy is 2.35 eV (2.0 across c and 2.9 along c). The plasmon is given for light polarised along c, where the crystal conducts best. That polarisation's ε₁ first rises through zero at 2.58 eV, but with an ε₂ of 11 that is too damped to count as a plasmon. The lowest zero that is sharp, or has little loss, is the plasmon at 17.57 eV.", "For light polarised along c, the ε₂ of the transitions between bands is already over 1 at 0.3 eV, the lowest energy that is looked at, so no onset is given. A clear window, in which it stays under 1 just above the plasmon, is looked for only where the plasmon lies under 5 eV.", "At 633 nm, depending on the polarisation, it reflects 56% across c and 50% along c, a contrast of 5 points by the unrounded values.", "The absorption of a small sphere of it in water has no strong, clear peak between 0.5 and 5 eV, but rises to 52 μm² per μm³ by 5 eV. The sphere's plasmon needs ε₁ near −3.5 and a small ε₂.", "From 2.58 eV to 3.62 eV, ε₁ is negative for one polarisation and positive for another, and that is the widest of several such stretches. But to count as hyperbolic it has to be larger in size than ε₂ in both, and no such range is 0.05 eV wide. Within that stretch it comes nearest at 3.16 eV, where ε is −0.95 + 10i across c and 2.0 + 10i along c.", "These are the figures of the magnetic order that is given, and can change much with that order. The plasma energy and colour can be far off if the moments are false. Correlation, which makes the electrons of a narrow f band heavier, is left out, so the real plasma energies are probably lower. Its magnetic order, with its orbitals, has less symmetry than the structure, and so adds to any difference between polarisations. Domains, or warmth, would average that part out. r²SCAN misplaces the f levels of Ce, so the transitions from or to them are unreliable.", "The remaining notes are on the crystal's structure and ground state.", "The magnetic order is undecided, since the lowest states are too close to rank with confidence."]}, "run_times": {"this_property": ["r²SCAN single point with independent-particle optics, with its SCF unconverged (56 atoms, 150 k-points, 445 empty bands, spin-polarised): 2.8 h on 16 vCPUs (AMD EPYC).", "r²SCAN single point with independent-particle optics (56 atoms, 150 k-points, 445 empty bands, k·p interpolation between the k-points, spin-polarised): 14 h on 32 vCPUs (AMD EPYC).", "Together these used 492 vCPU-hours."]}}